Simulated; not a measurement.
{"formula": "Mg4TiPd5", "space_group": "P4/mmm", "property": "plasma frequency and Fermi velocity", "method": {"name": "r²SCAN", "program": "The DFT code and BoltzTraP2 26.3.1", "known_error": "In our tests on 28 metals, its plasma frequencies missed the measured ones by 13% in the median and were mostly too high, most of all in the magnets Fe and FeSn, at 1.7 and 2.6 times the measured."}, "notes": ["BoltzTraP2 interpolated the bands from 3168 irreducible k-points. The sums over the Fermi surface are at 300 K, without spin–orbit coupling. The plasma frequency is Drude's, unscreened. All electrons are taken to have one mean free path λ, which isn't calculated. Correlations that make electrons heavier are left out.", "These are the figures of the magnetic order that is given, and can change much with that order.", "The remaining notes are on the crystal's structure and ground state.", "r²SCAN can give a metal moments that are too large, or that the real one lacks, and can choose the wrong order."], "caution": "The crystal's structure or ground state is in some doubt; see the notes after the results.", "structure": {"cell": {"a": 3.017, "c": 17.224}, "sites": [["Mg", "2g", 0, 0, 0.2017], ["Mg", "2g", 0, 0, 0.4006], ["Ti", "1a", 0, 0, 0], ["Pd", "1d", 0.5, 0.5, 0.5], ["Pd", "2h", 0.5, 0.5, 0.0985], ["Pd", "2h", 0.5, 0.5, 0.3014]], "relaxed_in": "r²SCAN", "starting_structure": "a calculated one from the Alexandria database"}, "values": {"plasma_frequency_eV": 4.85, "rms_fermi_velocity_1e5_m_per_s": 5.9, "resistivity_times_mean_free_path_1e-16_ohm_m2": 13.9, "lowest_plasma_frequency_eV": 4.3, "highest_plasma_frequency_eV": 5.8, "resistivity_times_mean_free_path_along_best_axis_1e-16_ohm_m2": 11.6, "resistivity_times_mean_free_path_along_worst_axis_1e-16_ohm_m2": 15.4}, "ground_state": {"method": "r²SCAN", "program": "dft", "energy_above_hull_meV_per_atom": 4, "magnetic_order": "antiferromagnetic", "kind_of_order_is_decided_in_this_method": false}, "notes_on_the_results": {"notes": ["The plasma frequency is 4.30 eV in the ab plane and 5.80 along c, with a root mean square of 4.85. On their own k-mesh, these sums have 0.41 states per eV and atom at the Fermi level.", "The resistivity times λ is 15.4 × 10⁻¹⁶ Ω m² in the ab plane and 11.6 along c, with a harmonic mean of 13.9.", "The remaining notes are on the crystal's structure and ground state.", "The magnetic order is undecided, since the lowest states are too close to rank with confidence."]}, "run_times": {"this_property": ["r²SCAN single point with band energies, 31 runs (20 atoms, 256 k-points, spin-polarised): from 35 s (bands at 250 k-points) to 1.7 min (bands at 288 k-points) on 16 vCPUs (AMD EPYC), summing to 34 min.", "BoltzTraP2, band interpolation and Boltzmann transport, 5 runs (20 atoms, 40 bands): from 11 s (42 irreducible k-points) to 34 s (1,248 irreducible k-points) on 4 vCPUs (AMD EPYC), summing to 93 s.", "BoltzTraP2, band interpolation and Boltzmann transport (20 atoms, 40 bands, 3,168 irreducible k-points): 78 s on 32 vCPUs (Intel Xeon).", "Together these used 10 vCPU-hours."]}}